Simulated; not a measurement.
{"formula": "Sr2ZnN2", "space_group": "I4/mmm", "property": "point defect", "of": {"defect": "Sr vacancy"}, "method": {"name": "HSE06 supercell at one k-point, with the atoms held where r²SCAN left them after a search in PBEsol, and corrected for its size", "program": "VASP 6.6.1, with our DFT code for the band gap and the permittivities, and pydefect 0.10.1 for the correction", "known_error": "This sort of defect wasn't checked systematically, but donors' levels deeper than 0.1 eV were 0.3 eV from measured ones on average, and anion vacancies' 0.5 eV."}, "notes": ["At a charge of 0 or above, the vacancy's holes can bond the anions around it in many ways. So further starting structures brought those anions together, or moved one towards the empty site. The most promising new structures, if any, were also relaxed in r²SCAN, and count where it finds them clearly lower. A still lower one isn't ruled out.", "Only the nearest neighbours are listed, so longer bonds may be left out.", "The remaining notes are on the crystal's structure and ground state.", "The gap in r²SCAN is typically 20 to 30% too narrow, by our tests."], "caution": "Some of these results are doubtful; see the notes after them.", "structure": {"cell": {"a": 3.853, "c": 12.773}, "sites": [["Sr", "4e", 0, 0, 0.3415], ["Zn", "2a", 0, 0, 0], ["N", "4e", 0, 0, 0.1425]], "relaxed_in": "r²SCAN", "starting_structure": "a measured one from the Crystallography Open Database"}, "values": {"host_band_gap_eV": 1.67, "stable_charges": null, "transition_levels": [{"charges": "+2/-2", "above_valence_band_eV": null, "below_conduction_band_eV": null}]}, "ground_state": {"method": "r²SCAN", "program": "our DFT code", "energy_above_hull_meV_per_atom": 0, "magnetic_order": "none"}, "notes_on_the_results": {"notes": ["Charges from +2 to −2 were calculated, in a supercell of 60 atoms whose images lie 10.9 Å apart. There, at one mean-value k-point, away from Γ, VASP relaxed 19 defect structures with PBEsol, and then, with r²SCAN, the best at each charge that the defect held. A relaxation stops, often at its first step in the second functional, once it is predicted to gain under 4 meV more in the first or 8 meV in the second, and that gain is counted. One that runs out of steps may have up to 50 meV left. The size correction (after Kumagai and Oba) uses a static permittivity of 15.4.", "VASP then ran HSE06 on four of the defect's structures and on the perfect cell, with the atoms held. Those are the states that were stable in r²SCAN or might become so, and the hybrid hasn't tested any other charge. The valence-band top is the perfect cell's highest level, moved by r²SCAN's step from its k-point to the true top, and the gap of 1.7 eV is HSE06's by our DFT code.", "As the Fermi level rises through the gap, the defect's charge seems to go from +2 to −2. (+2/−2) isn't settled: at a charge of −1, the search for a trapped hole found only one that has at most a quarter of its orbital on any one atom, and whose depth this method can't give. Such a carrier can still be a small polaron that one atom shares with its neighbours. By r²SCAN or r²SCAN+rVV10, with the self-interaction taken out, most that we examined had over two thirds of their orbital on seven atoms. Whatever that state's energy, the charges 0 and −2 cross 0.43 eV above the valence-band top and 1.25 eV below the conduction-band bottom. The charge of +2 may not be stable at all, since the state at a charge of −1 may lie lower.", "Counting from the valence-band top, the study from r²SCAN's energies, in the same gap, has (+2/−2) unsettled at 0.65 eV. Not all of that study's levels are settled.", "At a charge of −2, its 5 nearest N (at first 2.54 to 2.73 Å away) move about 0.2 Å outwards. At a charge of +2, one N atom nearby moves 2.6 Å, into the empty site, and then has 2 N at 1.31 Å.", "At a charge of +2, HSE06 leaves a force of 1.1 eV/Å, net of any in the perfect cell, on an atom, so that state might gain up to some tenths of an eV by relaxing.", "These further numbers aren't settled. By HSE06's own states, at +2, +1, 0 and −2, (+2/−2) lies 0.75 eV above the valence-band top.", "The study in r²SCAN has these doubts, which the hybrid hasn't tested. With the Fermi level at the valence-band top, Zn on Sr's site and a distant vacancy of Zn together cost 1.2 eV less, so there this vacancy may turn into such a pair."]}, "run_times": {"this_property": ["Our DFT code, r²SCAN single point (5 atoms, 100 k-points): 5 s on 4 vCPUs (AMD EPYC).", "Our DFT code, HSE06 single point with band energies (5 atoms, 147 k-points, bands at 3 k-points): 39 s on 16 vCPUs (AMD EPYC).", "Our DFT code, r²SCAN single point with band energies (5 atoms, 243 k-points, bands at 4 k-points): 7 s on 4 vCPUs (AMD EPYC).", "Our DFT code, r²SCAN DFPT Γ-point phonons, permittivity and Born charges with their ground state (5 atoms, 243 k-points, further k-points of its own for the field's response): 18 s on 16 vCPUs (AMD EPYC).", "pydefect, finite-size charge corrections, 25 runs: 2 to 3 s each on 4 vCPUs, summing to 57 s.", "Its runs, timed or not, include those on the perfect crystal, and the semilocal search for the defect's structures."]}}